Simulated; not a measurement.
{"kind": "the pinning of a ferroelectric domain wall by a point defect", "material": "GaN", "phase": "wurtzite (P6₃mc), whose non-polar parent has flat hexagonal layers. That phase is assumed, and needn't be the stable one, nor switch in practice", "condition": "on its own relaxed lattice", "wall": "180° wall on (21-30), an IDB* with a kink every 2½ cells, whose step moves those kinks", "defect": "Yb in place of Ga, neutral", "site": "at (0.333, 0.667, 0) of the non-polar parent's cell", "method": "Plane-wave PAW DFT at 0 K, with no applied field and no zero-point energy, in our DFT code, whose builds are named with the runs below. The main method is r²SCAN+rVV10, on whose forces the structures were relaxed. The periodic cell has 216 sites and two walls, and is 28 Å long. Its vectors are held at the clean cell's, midway through a step. The defect repeats every 8.4 Å along the wall, one to 87 Å², and every energy is for that area. One wall was put at 8 places, 1.0 Å apart. At each, the defect began on its own site, wherever the switching had carried that, and its diffusion wasn't searched. Deep in a domain the defect lies 8.7 Å or more from either wall. Each time DFT relaxed it, the learned potential PET-MAD then relaxed 11 shaken copies, and DFT tried the lowest other forms that it found, and those from the wall's other places, if any. A wall's stated distance leaves out any slide or lean of under a fifth of a step. At its lowest place, the host's moves and any empty site count from a clean cell whose wall lies only about there, which can shift them by 0.1 Å or more. A climbing elastic band joins each place to the next. It began on the clean wall's path, and on another too where PET-MAD found a lower one from other orders of the moving rows. The values in r²SCAN, PBEsol, LDA and HSE06 are single points on the main method's structures, stretched to each one's own lattice, which tend to agree better than separate relaxations would. Our DFT code's energies are on a shifted 2×2×1 k-mesh, at a cutoff of 540 eV (510 in HSE06). Its search for lower electronic states was on for each of those points, which were closed shells, without spin. Yb's 4f shell is held in the core, as in a 3+ ion.", "numerical_checks": "For 55 cases in AlN, GaN and ZnO, a cell of 1.5 or 2 times the area, with longer columns, changed 54 bindings by 0.012 eV on average (7% of their mean size, and 0.15 eV at most, though some under 0.04 eV rose by half or more), and one by 0.22 eV, or 46% (GaN's N vacancy with a charge of +3, which took another form in the wider cell). But the barrier through the defect, less the clean wall's, fell in 46 of the 47 that have one, on average by about 100% of its mean size, and in nine enough to change its sign. For three defects in PbTiO₃, at 2.25 times the area, those two changes were 27% and 87%. For six at HfO₂'s Pbca wall, at twice the area, they were 7% and 104%, and for a charged vacancy the second changed sign. At another of HfO₂'s (010) walls three bindings fell by 8 to 38%, most for a charged vacancy that had held the wall partway through a step. So barriers, and such bindings, hold only for the cell that is named. Other walls of fluorites, and the niobates, hadn't been compared so. In 16 cases VASP's bindings on the same structures differed by 4% on average. Three times as many shaken copies changed none of 15 defects in AlN, HfO₂ and PbTiO₃ by over 1 meV, but shakes can miss a lower form altogether. Only fluorites can have had such starts, and the method says if they did. ", "series": ["The 180° wall on (21-30), an IDB* with a kink every 2½ cells, whose step moves those kinks, in GaN, on its own relaxed lattice, with a defect at (0.333, 0.667, 0) of the non-polar parent's cell, in a supercell of 216 sites, changing the defect"], "lab_check": "No measured barrier or binding energy was found, nor any directly measured wall energy, so those are unchecked. The main method met five of six marks on walls' structure and gap, which were set beforehand. At GaN's (10-10) wall one domain's Ga layers lie 7.5 pm along c from the other's N layers, against a measured 8 ± 1 (7% less), and the wall expands by 4.7 pm, against 0 ± 4, which is the miss (1.7% of the planes' spacing; Labat et al., doi:10.1021/acsnano.5b03857). That plane is lower than (11-20), as is seen. The gap there is unchanged within 0.4%, where luminescence suggests a fall of 0.55% (arXiv:1607.04036). That met its mark only barely, so small changes of a gap shouldn't be trusted. In GaN with 31% Sc, the steps between facing columns are 2% larger for the metals, and 15% smaller for N, than those imaged in a film that its authors modelled at that share (arXiv:2312.08645).", "frame": "The wall lies in the xy plane, with the domain A above it and B below, and a step moves it upwards, so that B grows. From the non-polar parent, A's cations are shifted against its anions towards +x, and B's towards −x, and at a 90° wall both towards +z as well. A row is a line of atoms along x.", "meanings": "The binding energy is how far the lowest of the wall's places lies below the defect deep in the domain that it prefers. It's about zero or negative for a defect that repels the wall. The highest climb is the largest rise from any place to a later one as the wall passes, where steps beyond those calculated are taken to have the clean barrier.", "binding_energy_eV": {"r²SCAN+rVV10": 0.121, "r²SCAN": 0.107, "PBEsol": 0.113, "LDA": 0.131, "HSE06": 0.11}, "energy_deep_in_B_less_that_deep_in_A_eV": {"r²SCAN+rVV10": 0.0, "r²SCAN": 0.0, "PBEsol": 0.0, "LDA": 0.0, "HSE06": 0.0}, "clean_wall's_barrier_eV": {"r²SCAN+rVV10": 1.138, "r²SCAN": 1.135, "PBEsol": 1.095, "LDA": 1.146, "HSE06": 1.137}, "barrier_of_the_step_through_the_defect_upwards_and_downwards_eV": {"r²SCAN+rVV10": [0.865, 0.877], "r²SCAN": [0.874, 0.886], "PBEsol": [0.838, 0.849], "LDA": [0.87, 0.881], "HSE06": [0.88, 0.893]}, "highest_climb_to_pass_the_defect_upwards_and_downwards_eV": {"r²SCAN+rVV10": [1.332, 1.259], "r²SCAN": [1.312, 1.242], "PBEsol": [1.274, 1.208], "LDA": [1.347, 1.276], "HSE06": [1.323, 1.247]}, "agreement": "The methods agree on the sign of the defect's binding energy to the wall, and span 18% of the largest value. The methods agree on the sign of the barrier of the step through the defect, as the mean of its two directions, less the clean wall's, and span 7% of the largest value. The methods agree on the sign of the highest climb to pass the defect, in the harder direction, less the clean wall's barrier, and span 11% of the largest value.", "as_the_wall_passes": {"states": ["defect deep in A", "wall 3.5 Å below the defect", "top of band 1", "wall 2.4 Å below the defect", "top of band 2", "wall 1.4 Å below the defect", "top of band 3", "wall 0.3 Å below the defect", "top of band 4", "wall 0.7 Å above the defect", "top of band 5", "wall 1.7 Å above the defect", "top of band 6", "wall 2.8 Å above the defect", "top of band 7", "wall 3.8 Å above the defect", "defect deep in B"], "energies_eV": {"r²SCAN+rVV10": [0.0, -0.034, 1.126, 0.039, 1.111, -0.121, 1.007, -0.096, 0.769, -0.108, 1.131, 0.056, 1.211, 0.054, 1.174, -0.018, 0.0], "r²SCAN": [0.0, -0.034, 1.12, 0.037, 1.114, -0.107, 1.019, -0.081, 0.793, -0.093, 1.136, 0.056, 1.205, 0.052, 1.169, -0.018, 0.0], "PBEsol": [0.0, -0.03, 1.084, 0.035, 1.055, -0.113, 0.974, -0.093, 0.745, -0.104, 1.073, 0.051, 1.161, 0.048, 1.126, -0.015, 0.0], "LDA": [0.0, -0.032, 1.138, 0.039, 1.098, -0.131, 1.005, -0.11, 0.76, -0.12, 1.115, 0.055, 1.216, 0.052, 1.181, -0.016, 0.0], "HSE06": [0.0, -0.033, 1.12, 0.037, 1.12, -0.111, 1.018, -0.081, 0.799, -0.094, 1.147, 0.059, 1.212, 0.053, 1.171, -0.017, 0.0]}}, "in_r²SCAN+rVV10": {"clean_wall_energy_mJ_per_m2": 390, "single_domain": {"lattice_Å": {"a": 3.177, "c": 5.174}, "change_of_polarisation_as_the_wall_passes_by_Berry_phases_µC_per_cm2": 268.4}, "deep_in_A": {"Yb in place of Ga": {"distances_to_the_nearest_counter_ions_Å": [2.14, 2.14, 2.14, 2.16, 3.1], "Bader_charge": 1.94}, "furthest_move_of_a_host_atom": "N, by 0.23 Å"}, "deep_in_B": {"Yb in place of Ga": {"distances_to_the_nearest_counter_ions_Å": [2.14, 2.14, 2.15, 2.16, 3.1], "Bader_charge": 1.94}, "furthest_move_of_a_host_atom": "N, by 0.23 Å"}, "at_the_lowest_of_the_wall's_places": {"Yb in place of Ga": {"distances_to_the_nearest_counter_ions_Å": [2.14, 2.14, 2.14, 2.23, 2.89], "Bader_charge": 1.95}, "furthest_move_of_a_host_atom": "N, by 0.25 Å"}}, "from_the_last_filled_level_to_the_first_empty_one_on_the_k-mesh_deep_in_A_deep_in_B_and_at_the_lowest_place_eV": {"r²SCAN+rVV10": [3.41, 3.41, 3.39], "HSE06": [4.25, 4.25, 4.23], "with_the_walls_and_no_defect": {"r²SCAN+rVV10": 3.39, "HSE06": 4.23}}, "structure_in_r²SCAN+rVV10": {"about": "The atoms within 3.9 Å of the defect at the lowest of the wall's places, in Å from it.", "atoms": ["Yb 0.000 0.000 0.000", "N -0.494 2.041 0.391", "N -0.499 -1.346 1.589", "N 0.166 -0.639 -2.037", "N 2.226 0.002 -0.006", "Ga 2.114 -0.611 -1.850", "N -2.888 0.015 0.031", "Ga -2.408 1.882 0.362", "Ga -2.411 -1.239 1.461", "Ga 0.207 -3.040 1.090", "Ga 0.216 2.434 2.128", "Ga 0.194 3.096 -1.030", "Ga 0.210 -0.627 3.204", "Ga -0.487 -2.383 -2.245", "Ga 2.806 -1.193 1.379", "Ga 2.809 1.795 0.327", "Ga -0.500 0.631 -3.264", "Ga -3.050 -0.600 -1.834", "N -0.408 -3.535 -0.683", "N -0.430 1.192 3.482", "N 0.125 2.411 -2.867", "N 2.155 -2.996 1.050", "N 2.166 2.402 2.078", "N 2.162 -0.603 3.129", "N 2.171 3.013 -1.029"]}, "run_times": ["r²SCAN+rVV10 relaxation of the unit cell in our DFT code, with starts or steps proposed by the learned potential PET-MAD, and its Berry phases (4 atoms): 25 s on 8 vCPUs (AMD EPYC).", "r²SCAN+rVV10 relaxations and elastic bands of a clean wall in our DFT code, with starts or steps proposed by the learned potential PET-MAD (108 atoms): 1,706 s on 8 vCPUs (AMD EPYC).", "r²SCAN+rVV10 single points in our DFT code, with a search for lower electronic states (108 atoms): 219 s on 8 vCPUs (AMD EPYC).", "r²SCAN+rVV10 relaxations and elastic bands of the clean wall in the defect's cell, in our DFT code, with starts or steps proposed by the learned potential PET-MAD (216 atoms): 3,558 s on 32 vCPUs (AMD EPYC).", "r²SCAN+rVV10 relaxations of the defect with the wall at one place, in our DFT code, with starts or steps proposed by the learned potential PET-MAD, 10 runs (216 atoms): 169 to 469 s each on 16 vCPUs (AMD EPYC, Intel Xeon).", "r²SCAN+rVV10 relaxations in our DFT code, where the defect's forms at the wall's places differed, from each other's: 6 s on 16 vCPUs (AMD EPYC).", "r²SCAN+rVV10 elastic bands of one step of the wall, in our DFT code, with starts or steps proposed by the learned potential PET-MAD, 7 runs (216 atoms): 1,170 to 3,566 s each on 16 vCPUs (AMD EPYC, Intel Xeon).", "r²SCAN+rVV10 single points in our DFT code, with a search for lower electronic states, 2 runs (216 atoms): 608 to 10,792 s each on 16 vCPUs (AMD EPYC, Intel Xeon).", "r²SCAN relaxation of the unit cell in our DFT code, with starts or steps proposed by the learned potential PET-MAD, and its Berry phases (4 atoms): 25 s on 8 vCPUs (AMD EPYC).", "r²SCAN single points in our DFT code, with a search for lower electronic states, 2 runs (216 atoms): 405 to 4,699 s each on 16 vCPUs (AMD EPYC, Intel Xeon).", "PBEsol relaxation of the unit cell in our DFT code, with starts or steps proposed by the learned potential PET-MAD, and its Berry phases (4 atoms): 22 s on 8 vCPUs (AMD EPYC).", "PBEsol single points in our DFT code, with a search for lower electronic states, 2 runs (216 atoms): 394 to 6,579 s each on 16 vCPUs (AMD EPYC, Intel Xeon).", "LDA relaxation of the unit cell in our DFT code, with starts or steps proposed by the learned potential PET-MAD, and its Berry phases (4 atoms): 28 s on 8 vCPUs (AMD EPYC).", "LDA single points in our DFT code, with a search for lower electronic states, 2 runs (216 atoms): 319 to 4,665 s each on 16 vCPUs (AMD EPYC, Intel Xeon).", "HSE06 relaxation of the unit cell in our DFT code, with starts or steps proposed by the learned potential PET-MAD (4 atoms): 28 s on 8 vCPUs (AMD EPYC).", "HSE06 single points in our DFT code, with a search for lower electronic states (216 atoms): 190 s on one H200.", "HSE06 single points in our DFT code, with a search for lower electronic states (216 atoms): 21,738 s on 32 vCPUs (Intel Xeon)."]}